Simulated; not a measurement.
{"material": "amorphous SiO₂/largely crystalline HfO₂ with an oxide layer of 50% B and 50% Lu", "family": "dipole layers between amorphous silica and largely crystalline hafnia", "design": {"dopant": "B", "codopant": "Lu", "share": 50}, "added_cations_1e14_per_cm2": {"B": 3.63, "Lu": 3.63}, "method": "Learned potentials made this structure. NEP89 quenched the two films, and PET-MAD relaxed them, and then, with every mass set to 25 u, melted the middle of the stack at 5000 K, held it at 3200 K for 4.5 ps, cooled it to 1400 K in 9 ps and then to 100 K, and relaxed it. r²SCAN at 500 eV (PAW, Γ point, dipole correction) then relaxed it for up to 12 steps, towards 0.12 eV/Å. Atoms tagged 0 stayed where the potentials put them, and those tagged 2 moved as one body. The undoped stacks' and crystalline oxides' values were calculated beforehand in the DFT code, with the same PAW files. A threshold shift is the vacuum step of a blank, which is the same stack with a layer of HfO₂, less this stack's.", "check_against_measurements": "This method missed its check: for six elements, differences between mean shifts were 0.32 V off, where 0.25 was allowed and predicting no change gives 0.44. That supports a large change's direction, and not its size. The other quantities are unchecked. No measured shift was compared for B. No measured shift was compared for Lu.", "limits": "There is no silicon channel, gate metal or fixed charge, and the layer was put at the interface by hand. The potentials have no explicit long-range electrostatics. PET-MAD's energies favour large dipoles more than r²SCAN's do, so it probably exaggerates differences between layers. The slab's free faces can set its gap. The melt's height is fixed by an assumed volume for each oxide, which the added thickness mostly repeats.", "note": "This is one small glass. Its step scatters from glass to glass by 0.6 to 1.2 V, depending on the layer, so only the mean of many is a prediction. A state's shares are as the DFT code divides it among the atoms, and another division would give other shares.", "zero_of_the_shifts": "The blank only adds HfO₂ to HfO₂, which should shift nothing, yet its vacuum step lies 0.26 ± 0.05 V from that of the stack with no layer, for an unknown cause. So the zero of these shifts is unsure by about that much, and those from the blank were mostly more negative than the measured ones. This layer's mean shift is negative from the blank and positive from the stack with no layer, so the calculation doesn't show which way it moves a threshold.", "threshold_shift_of_all_cells_V": {"mean": -0.141, "standard_error": 0.079, "cells": 125, "mean_from_the_stack_with_no_layer": 0.133}, "r2SCAN": {"vacuum_step_hafnia_less_silica_eV": -1.073, "slab_gap_eV": 4.166, "highest_filled_state_shares": {"O": 0.94, "Si": 0.0, "Hf": 0.04, "B": 0.0, "Lu": 0.01}, "lowest_empty_state_shares": {"O": 0.41, "Si": 0.0, "Hf": 0.59, "B": 0.0, "Lu": 0.0}, "threshold_shift_V": -0.309, "largest_force_left_eV_per_angstrom": 0.119, "dopants": {"B": {"effective_coordination_number": 2.74, "oxygen_bond_angstrom": 1.341, "share_of_its_oxygens_on_Si": 0.36, "share_of_its_oxygens_on_Hf": 0.55}, "Lu": {"effective_coordination_number": 4.88, "oxygen_bond_angstrom": 2.188, "share_of_its_oxygens_on_Si": 0.63, "share_of_its_oxygens_on_Hf": 0.37}}, "Si_O_Si_bridges": 38, "oxygens_on_one_Si": 20, "O_O_bonds": 0}, "structure_from_the_learned_potentials": {"cell_angstrom": [10.5, 10.5, 29.0], "elements": "O O O O O O O O Si O Si O O O Si O Si O O Si O Si O O Si Si Si O O O Si O O O Si O Si O O O Si O O O O O O O O Si Si Si Si O Si O O O O Si O O Si O Si O Si O O O Si Si Hf O O Hf Hf O O O O Hf O O O O O Hf O Hf O O O O Hf O O Hf O Hf O Hf O O O O O O Hf O O O O Hf Hf Hf O Hf O O Hf O O O Hf O Hf O O O Hf Hf O O Hf O Hf O O O Hf O Hf O B O O O O O Lu O O O Lu B Lu B O Lu B O O O", "tags": "00101010110110110010100000011110010101010110100010100010111100111010101121212222121221211112112121121212221122221211212211212212212211211112121111111111111111111111", "positions_angstrom": [[5.346, 7.885, 5.614], [6.791, 5.822, 6.015], [4.455, 0.004, 13.908], [0.037, 2.566, 6.83], [4.92, 4.884, 11.188], [3.437, 4.273, 8.249], [6.842, 6.418, 12.105], [1.665, 0.792, 5.862], [6.563, 6.292, 16.165], [6.269, 0.695, 10.426], [1.586, 2.216, 6.624], [7.234, 4.839, 10.012], [2.348, 8.366, 11.795], [2.336, 8.826, 7.36], [7.736, 0.582, 9.667], [2.08, 3.385, 10.427], [7.77, 0.373, 6.463], [4.191, 5.452, 5.991], [8.634, 1.702, 10.501], [1.474, 7.513, 7.837], [7.027, 3.887, 12.581], [8.383, 5.905, 6.284], [7.542, 0.557, 8.058], [5.347, 9.317, 7.811], [9.937, 8.491, 6.074], [5.214, 8.133, 8.925], [2.143, 9.734, 5.999], [1.471, 5.895, 11.695], [7.42, 5.311, 15.12], [3.916, 8.302, 9.81], [9.176, 9.276, 11.424], [5.153, 6.782, 8.01], [8.458, 3.424, 8.15], [4.578, 2.136, 12.219], [2.932, 2.97, 9.064], [3.782, 0.028, 11.085], [5.375, 6.476, 6.413], [9.5, 2.544, 12.57], [8.534, 5.994, 7.909], [5.082, 8.423, 12.124], [9.028, 3.075, 6.652], [9.134, 0.026, 15.533], [9.831, 4.919, 9.898], [8.937, 9.77, 6.164], [10.3, 8.122, 11.3], [9.098, 7.178, 5.538], [3.725, 9.862, 5.558], [1.899, 6.135, 7.057], [8.555, 9.706, 9.985], [8.52, 4.809, 9.02], [6.497, 7.906, 11.536], [2.922, 4.879, 6.818], [5.168, 9.394, 6.182], [10.449, 7.977, 7.529], [10.055, 9.204, 15.449], [0.84, 8.941, 5.295], [6.478, 8.005, 9.933], [2.992, 4.339, 16.2], [9.56, 0.186, 12.147], [4.788, 1.264, 10.803], [6.382, 10.398, 5.749], [2.355, 1.893, 8.011], [3.757, 8.933, 11.29], [4.288, 2.231, 9.636], [4.048, 1.512, 13.683], [8.192, 1.866, 5.955], [3.707, 5.419, 17.142], [2.261, 3.598, 6.026], [1.513, 7.292, 9.442], [8.988, 4.465, 5.8], [1.263, 7.372, 11.048], [6.49, 4.888, 11.449], [3.973, 2.426, 23.28], [3.418, 7.872, 14.891], [2.684, 4.179, 23.65], [2.643, 2.246, 19.526], [1.308, 4.178, 22.18], [0.186, 9.428, 21.883], [7.965, 5.921, 21.689], [7.96, 9.423, 21.689], [9.34, 3.129, 15.986], [3.97, 9.426, 23.28], [9.147, 4.274, 19.244], [5.439, 5.927, 21.882], [5.124, 7.676, 23.701], [1.489, 2.518, 17.663], [2.712, 9.426, 21.697], [2.928, 2.366, 16.235], [6.819, 7.698, 20.018], [8.372, 3.722, 14.096], [4.121, 0.651, 19.884], [7.93, 7.675, 23.641], [9.768, 8.323, 14.151], [9.337, 1.844, 18.358], [1.307, 7.679, 22.182], [1.512, 7.612, 19.923], [2.679, 0.676, 23.651], [3.118, 9.372, 19.487], [1.574, 0.67, 20.02], [3.976, 5.926, 23.278], [9.306, 7.597, 19.299], [6.559, 4.178, 22.175], [6.64, 7.73, 15.363], [10.37, 7.679, 23.705], [5.126, 4.177, 23.702], [2.682, 7.679, 23.653], [9.866, 8.3, 16.775], [1.846, 4.129, 20.012], [9.218, 9.426, 23.272], [2.716, 5.93, 21.696], [0.188, 2.429, 21.884], [5.434, 9.429, 21.885], [7.24, 6.152, 17.625], [9.22, 2.428, 23.273], [5.526, 0.723, 18.413], [8.021, 9.155, 19.575], [5.122, 0.678, 23.704], [10.317, 3.662, 17.656], [7.928, 0.679, 23.637], [10.369, 0.677, 23.701], [0.538, 7.397, 18.058], [6.924, 0.691, 20.072], [7.931, 4.18, 23.65], [6.758, 4.28, 20.079], [6.552, 0.678, 22.172], [7.962, 2.435, 21.689], [8.225, 1.251, 16.72], [0.191, 5.929, 21.889], [10.373, 4.176, 23.703], [2.596, 6.54, 17.682], [1.305, 0.678, 22.18], [9.22, 5.925, 23.275], [7.557, 10.106, 17.919], [7.228, 2.16, 14.976], [6.554, 7.678, 22.171], [4.644, 9.488, 17.922], [3.069, 6.088, 19.703], [4.093, 7.727, 19.951], [0.108, 5.584, 17.453], [2.714, 2.424, 21.698], [7.885, 5.923, 19.462], [5.436, 2.429, 21.884], [7.889, 2.634, 19.589], [1.091, 9.74, 15.492], [9.216, 1.475, 11.758], [1.845, 9.218, 17.733], [2.995, 0.258, 16.264], [4.043, 2.15, 17.888], [4.855, 2.347, 14.946], [7.824, 8.636, 12.19], [0.093, 4.269, 11.582], [4.23, 4.901, 18.591], [6.003, 0.647, 16.189], [3.514, 5.686, 13.659], [8.3, 6.965, 13.866], [6.013, 1.728, 15.349], [3.286, 4.236, 12.122], [3.474, 6.778, 14.278], [2.657, 2.294, 13.98], [4.854, 9.278, 15.696], [1.956, 9.901, 16.518], [6.81, 2.326, 17.955], [4.967, 6.016, 16.303], [9.457, 5.184, 13.264]]}, "structure_after_r2SCAN": {"cell_angstrom": [10.5, 10.5, 29.0], "elements": "O O O O O O O O Si O Si O O O Si O Si O O Si O Si O O Si Si Si O O O Si O O O Si O Si O O O Si O O O O O O O O Si Si Si Si O Si O O O O Si O O Si O Si O Si O O O Si Si Hf O O Hf Hf O O O O Hf O O O O O Hf O Hf O O O O Hf O O Hf O Hf O Hf O O O O O O Hf O O O O Hf Hf Hf O Hf O O Hf O O O Hf O Hf O O O Hf Hf O O Hf O Hf O O O Hf O Hf O B O O O O O Lu O O O Lu B Lu B O Lu B O O O", "tags": "00101010110110110010100000011110010101010110100010100010111100111010101121212222121221211112112121121212221122221211212211212212212211211112121111111111111111111111", "positions_angstrom": [[5.346, 7.885, 5.614], [6.791, 5.822, 6.015], [4.778, 0.037, 13.732], [0.037, 2.566, 6.83], [4.992, 4.877, 11.248], [3.437, 4.273, 8.249], [6.939, 6.436, 12.068], [1.665, 0.792, 5.862], [6.889, 6.347, 15.972], [6.301, 0.581, 10.356], [1.586, 2.216, 6.624], [7.253, 4.832, 10.006], [2.366, 8.388, 11.79], [2.336, 8.826, 7.36], [7.781, 0.525, 9.645], [2.133, 3.344, 10.448], [7.77, 0.373, 6.463], [4.191, 5.452, 5.991], [8.653, 1.656, 10.481], [1.474, 7.513, 7.837], [7.185, 3.903, 12.554], [8.383, 5.905, 6.284], [7.542, 0.557, 8.058], [5.347, 9.317, 7.811], [9.937, 8.491, 6.074], [5.214, 8.133, 8.925], [2.143, 9.734, 5.999], [1.594, 5.867, 11.626], [7.739, 5.346, 14.968], [3.924, 8.296, 9.813], [9.262, 9.245, 11.36], [5.153, 6.782, 8.01], [8.458, 3.424, 8.15], [4.823, 2.149, 12.061], [2.932, 2.97, 9.064], [3.808, 0.039, 11.054], [5.375, 6.476, 6.413], [9.682, 2.509, 12.454], [8.534, 5.994, 7.909], [5.115, 8.396, 12.101], [9.028, 3.075, 6.652], [9.546, 0.091, 15.298], [9.875, 4.927, 9.825], [8.937, 9.77, 6.164], [10.318, 8.024, 11.237], [9.098, 7.178, 5.538], [3.725, 9.862, 5.558], [1.899, 6.135, 7.057], [8.64, 9.666, 9.919], [8.52, 4.809, 9.02], [6.546, 7.919, 11.515], [2.922, 4.879, 6.818], [5.168, 9.394, 6.182], [10.449, 7.977, 7.529], [10.415, 9.239, 15.201], [0.84, 8.941, 5.295], [6.498, 8.019, 9.913], [3.341, 4.355, 15.96], [9.717, 0.151, 12.046], [4.852, 1.23, 10.688], [6.382, 10.398, 5.749], [2.355, 1.893, 8.011], [3.786, 8.943, 11.286], [4.314, 2.198, 9.542], [4.366, 1.542, 13.527], [8.192, 1.866, 5.955], [4.058, 5.44, 16.889], [2.261, 3.598, 6.026], [1.559, 7.298, 9.428], [8.988, 4.465, 5.8], [1.328, 7.35, 11.03], [6.566, 4.893, 11.466], [4.403, 2.475, 23.027], [3.669, 7.983, 14.784], [3.114, 4.228, 23.397], [3.038, 2.282, 19.298], [1.737, 4.227, 21.927], [0.615, 9.478, 21.631], [8.395, 5.97, 21.437], [8.389, 9.472, 21.436], [9.688, 3.172, 15.768], [4.399, 9.475, 23.028], [9.526, 4.329, 18.974], [5.868, 5.976, 21.63], [5.554, 7.725, 23.448], [1.861, 2.554, 17.463], [3.141, 9.476, 21.445], [3.291, 2.385, 16.062], [7.248, 7.766, 19.772], [8.635, 3.75, 13.975], [4.514, 0.676, 19.657], [8.359, 7.724, 23.389], [10.049, 8.373, 13.913], [9.719, 1.884, 18.122], [1.736, 7.728, 21.929], [1.916, 7.653, 19.66], [3.108, 0.726, 23.399], [3.502, 9.39, 19.236], [1.96, 0.715, 19.768], [4.405, 5.975, 23.025], [9.719, 7.609, 19.05], [6.988, 4.227, 21.922], [6.986, 7.778, 15.17], [10.8, 7.728, 23.452], [5.555, 4.226, 23.45], [3.111, 7.728, 23.401], [10.231, 8.328, 16.524], [2.238, 4.177, 19.77], [9.648, 9.475, 23.02], [3.145, 5.979, 21.444], [0.617, 2.478, 21.631], [5.864, 9.478, 21.632], [7.564, 6.222, 17.423], [9.65, 2.476, 23.021], [5.912, 0.743, 18.201], [8.47, 9.196, 19.334], [5.551, 0.727, 23.452], [10.693, 3.71, 17.418], [8.358, 0.728, 23.385], [10.798, 0.726, 23.449], [0.921, 7.423, 17.791], [7.331, 0.732, 19.824], [8.361, 4.229, 23.398], [7.155, 4.325, 19.828], [6.981, 0.727, 21.92], [8.392, 2.484, 21.437], [8.606, 1.264, 16.503], [0.62, 5.978, 21.636], [10.802, 4.225, 23.451], [2.963, 6.567, 17.421], [1.734, 0.727, 21.927], [9.649, 5.974, 23.023], [7.97, 10.13, 17.684], [7.574, 2.132, 14.77], [6.984, 7.727, 21.919], [5.008, 9.518, 17.69], [3.455, 6.128, 19.454], [4.491, 7.758, 19.692], [0.505, 5.613, 17.156], [3.143, 2.473, 21.445], [8.271, 5.968, 19.231], [5.865, 2.478, 21.632], [8.276, 2.678, 19.341], [1.464, 9.735, 15.218], [9.337, 1.432, 11.678], [2.201, 9.228, 17.474], [3.331, 0.297, 16.048], [4.435, 2.179, 17.669], [5.206, 2.352, 14.766], [7.883, 8.672, 12.139], [0.237, 4.22, 11.433], [4.598, 4.93, 18.33], [6.359, 0.642, 15.99], [3.57, 5.801, 13.559], [8.586, 6.984, 13.665], [6.36, 1.714, 15.15], [3.365, 4.212, 12.177], [3.62, 6.899, 14.156], [2.986, 2.365, 13.817], [5.226, 9.299, 15.5], [2.31, 9.911, 16.262], [7.185, 2.353, 17.719], [5.297, 6.057, 16.04], [9.694, 5.19, 13.095]]}, "run_times": ["melt and quench of 2 cells with the learned potential PET-MAD, 64 runs (164 atoms): 3,859 to 5,714 s each on 4 vCPUs (AMD EPYC, Intel Xeon).", "r²SCAN relaxation, 127 runs (164 atoms): 118 to 786 s each on 16 vCPUs (AMD EPYC, Intel Xeon).", "HSE06 single point, 4 runs (164 atoms): 453 to 815 s each on 16 vCPUs (AMD EPYC, Intel Xeon)."]}